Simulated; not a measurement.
{"formula": "CsGdZnTe3", "space_group": "Cmcm", "property": "band gap", "method": {"name": "HSE06, without phonons or spin–orbit coupling, but for the values that name the coupling", "program": "dft", "known_error": "In our tests on 150 semiconductors to which it gave 1 to 4 eV, HSE06 missed the measured gap by 0.3 eV on average, and was up to about 1 eV too narrow in ionic ones."}, "notes": ["Whether the gap is direct is judged in the zone of the magnetic cell, which is twice as large as the crystal's primitive cell and folds its bands.", "That is with the moments along c, and is only an estimate, since a magnet's band edges may be other states in the two methods.", "The remaining notes are on the crystal's structure and ground state.", "r²SCAN+rVV10 can choose the wrong magnetic order, or give one to a crystal that really has none."], "caution": "The crystal's structure or ground state is in some doubt; see the notes after the results.", "structure": {"cell": {"a": 4.413, "b": 16.711, "c": 11.714}, "sites": [["Cs", "4c", 0, 0.2563, 0.25], ["Gd", "4a", 0, 0, 0], ["Zn", "4c", 0, 0.5403, 0.25], ["Te", "4c", 0, 0.9419, 0.25], ["Te", "8f", 0, 0.376, 0.5592]], "relaxed_in": "r²SCAN+rVV10", "starting_structure": "a measured one from the Crystallography Open Database"}, "values": {"band_gap_eV": 2.11, "gap_type": "indirect", "least_direct_gap_eV": 2.15, "band_gap_with_spin_orbit_eV": 1.87}, "measured": ["The measured optical gap is 2.13 eV, at an unstated temperature, by optical absorption, on a single crystal, taken here to be of the form with space group Cmcm (Yao et al., Inorganic Chemistry, 2004).", "A measured optical gap includes the effect of vibrations, which usually narrow it, by as much as 1 eV in the widest gaps. The exciton's binding lowers it too, and only some calculations include that. It can lie above a calculated one where the gap is indirect or forbidden, or where it is read from a Tauc plot, which depends on the kind of transition that is assumed.", "Measured: band gap 2.12 eV (orthorhombic, approximate)."], "ground_state": {"method": "r²SCAN+rVV10", "program": "dft", "energy_above_hull_meV_per_atom": 0, "band_gap_eV": 1.79, "band_gap_with_spin_orbit_eV": 1.54, "magnetic_order": "antiferromagnetic"}, "notes_on_the_results": {"notes": ["The gap with spin–orbit coupling is HSE06's, less the 0.24 eV that the coupling takes from the gap in r²SCAN+rVV10 on this structure.", "The remaining notes are on the crystal's structure and ground state.", "The ground state's band edges weren't searched for again with spin–orbit coupling, so its gap with that may be too wide."]}, "run_times": {"this_property": ["HSE06 single point with band energies (24 atoms, 8 k-points, bands at 4 k-points, spin-polarised): 2.2 min on 32 vCPUs (AMD EPYC).", "PBEsol+U single point (24 atoms, 4 k-points, spin-polarised): 22 s on 4 vCPUs (Intel Xeon).", "HSE06 single point (24 atoms, 8 k-points, spin-polarised): 4.2 min on 32 vCPUs (AMD EPYC).", "Together these used 3.5 vCPU-hours."]}}